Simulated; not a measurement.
{"property": "formation energy and charge levels of a defect in a 2D semiconductor or insulator", "host": "monolayer PtS₂ (1T)", "formula": "PtS2", "defect": "an adatom of C", "symbol": "C_ad", "series": ["Adatoms on monolayer PtS₂, with what is put in changing", "Monolayers with C as an adatom, with the host changing"], "method": "Plane-wave PAW DFT in our DFT code, on a free-standing monolayer that repeats only in its plane, with no symmetry and no vibrations. r²SCAN+rVV10 made 105 rough relaxations in a cell of 36 sites at one k-point, from different sites, remade bonds, random moves and net spins, and from the lowest neutral shapes among 120 relaxations in a learned potential. The search had no starts from the learned potential PET-MAD. In 3,051 other cases its starts gave a neutral form over 0.1 eV (4% of a typical gap) below the other first starts' in 1.0%, and such a form of another defect in 2.4%. That test covered only neutral states. r²SCAN+rVV10 relaxed the lowest few at each charge in the main cell of 75 sites at Γ, and HSE06, which has no dispersion here, relaxed the lowest few of those, and each charge's shape at the next. r²SCAN+rVV10 also tried HSE06's lowest. rev-vdW-DF2 relaxed only r²SCAN+rVV10's lowest, or failing that HSE06's. Each of these three functionals has its own lattice, which is held. Forces were brought under 0.025 eV/Å. The charges from −2 to +2 were tried. The screened hybrid is a single point on HSE06's structure. It is r²SCAN with a share of exact exchange that follows the sheet's calculated screening, from 7% at short range to 100% at long range. Spin–orbit coupling is only in the values that name it, which are single points with any moment along the normal. Each listed charge's lowest state in the main cell was tested by our DFT code's search for lower electronic states. A charged cell is corrected to a lone defect by our own form of the dielectric-slab correction (after Komsa and others, Phys. Rev. X 4, 031044), with r²SCAN+rVV10's static polarisabilities and the far atoms' potentials. The large cell has 192 sites.", "lab_check_and_known_error": "This kind missed its lab check for levels, sites and ionisation energies, and passed it for the type of doping. The levels were measured by tunnelling in Mo and W dichalcogenides on substrates, while these sheets are free, and are themselves uncertain by 0.1 to 0.35 eV. With spin–orbit shifts added, HSE06's one-electron levels missed 21 measured depths by 0.30 eV on average (14% of the gap, against a mark of 10%), mostly by being shallower, and ordered 87% of clearly different pairs rightly. Its charge transition levels missed 12 by 0.29 eV (15%), the screened hybrid's by 0.27 (14%), and both ordered only 55% rightly. HSE06 had the measured type of doping in 24 of 26 cases, and the site, shape or spin in 10 of 14, some of them measured on thicker crystals, and two hosts' ionisation energies missed by 3% on average. Before doubtful measurements were set aside those were 25 of 29, 10 of 15 and, for three hosts, 6%. No formation energy was checked against a measurement. In r²SCAN+rVV10, and mostly in Mo and W dichalcogenides, a cell about twice as large moved formation energies and levels by 0.02 eV on average (under 1% of the mean energy or gap), though a shallow carrier's can move by 0.2. In that functional VASP repeated 49 formation energies to 0.02 eV on average (0.7% of their mean size), and 99 levels to under 0.01 eV (0.3% of the gap). In 59 cases from across this kind, a search with three times the starts found an HSE06 state that was over 0.1 eV lower (4% of a typical gap) at 10 of 195 charges, by up to 0.85 eV, though at none in a Mo or W dichalcogenide.", "definitions": "A defect counts as named while its guests stay near their sites and no other atom leaves its own by most of a bond. Other defects of the same atoms, such as swaps, weren't searched in full. Charge transition levels are thermodynamic, between the lowest shapes and spins found at each charge, and include the weakly screened energy of charging a sheet in vacuum. Of the band gaps, only the screened hybrid's and G₀W₀'s have that energy too, so a level just beyond another method's edge (a negative depth) can be inside a free sheet's gap. The screened hybrid's depths can be a few tenths of an eV too large, as its gap is mostly wider than G₀W₀'s and lacks spin–orbit coupling. A substrate or a dielectric would narrow the gap, and make donors and acceptors shallower. A carrier spreads over the cell if its mean weight on the outer half of the atoms is over 60% of that on all. A charge that is only such a carrier isn't counted, and a method that doesn't hold a charge has no value for its levels. A defect that is positive at mid-gap acts as a donor, and one that is negative as an acceptor, while a neutral one may still be a deep trap. There two charges are given where a level lies within 0.1 eV, and a neutral defect's spread carrier counts as given up. The screening length is 2π times the in-plane polarisability. One-electron levels are Kohn–Sham eigenvalues above that method's valence band, aligned by the far atoms with no charge correction. They're among the ten bands on either side of the last filled one, less those that spread over the cell. Without spin or spin–orbit coupling each holds two electrons. HSE06's solid reservoirs have r²SCAN+rVV10's cells, which are scaled to its own minimum unless they hold layers, chains or molecules. In a limit that is rich in one of the host's elements, the monolayer sets the other's, and no further compound is considered. A method in which the monolayer is unstable against its elements has no such limits. Heights count from the bent sheet, and nearest atoms are in Å from the defect's middle, with z along the normal. Moments are Hirshfeld's. A small v is a vacancy.", "notes": ["HSE06 suits metals poorly, so its formation energies that rest on metallic Pt are less sure, though the levels don't rest on that. In HSE06, r²SCAN+rVV10 and rev-vdW-DF2 that metal has a cohesion of about 4.9, 6.1 and 5.9 eV an atom.", "In HSE06 and r²SCAN+rVV10 neutral C_ad is metastable, since the same atoms are lower as another defect, which is described at the end. No barrier between them was calculated, and no other neutral value is of that form.", "C_ad(+2) fits the model of its charge poorly, so its correction is less sure.", "At the charge +1 the atoms ended as another defect than HSE06's, or didn't settle, in rev-vdW-DF2, so those values are left out.", "At the charge -2, HSE06 didn't hold a further electron at the defect, though a run held it with the same atoms as another defect.", "In HSE06 the charge +2 is stable over less than 0.15 eV, which is within the method's error."], "host_values": {"lattice_constants_Å": {"HSE06": [3.525], "r²SCAN+rVV10": [3.524], "rev-vdW-DF2": [3.551]}, "bonds_in_HSE06_Å": {"Pt–S": [2.38]}, "band_gap_eV": {"HSE06": 2.69, "screened hybrid": 3.16, "r²SCAN+rVV10": 2.06, "rev-vdW-DF2": 1.76, "r²SCAN+rVV10 with spin–orbit coupling": 2.02, "G₀W₀ from r²SCAN, on HSE06's structure": 3.03}, "valence_band_from_the_vacuum_eV": {"HSE06": -7.02, "screened hybrid": -7.26, "r²SCAN+rVV10": -6.68, "rev-vdW-DF2": -6.56, "r²SCAN+rVV10 with spin–orbit coupling": -6.6}, "static_screening_length_in_r²SCAN+rVV10_Å": 37.1, "carriers_trapped_by_the_perfect_sheet": {"about": "In the same cells and methods, the sheet with no defect was searched for a pair of holes or of electrons that traps itself, from joined atoms and broken bonds, and in HSE06 for a single carrier, from a few distortions. A positive depth means that they are lower trapped than in the band, and a negative one that the state is metastable. No barrier to trapping was calculated, and none of this was checked against a measurement.", "states": [{"carriers": "an electron", "structure_in_HSE06": "No bond is made or broken. The largest moment is 0.37 μB, on Pt.", "transition": "(0/-1)", "below_the_conduction_band_eV": {"HSE06": -0.29, "screened hybrid": 0.0}}, {"carriers": "a hole", "structure_in_HSE06": "No bond is made or broken. The largest moment is 0.27 μB, on S.", "transition": "(+1/0)", "above_the_valence_band_eV": {"HSE06": -0.38}}]}, "formation_energy_eV_per_formula_unit": {"HSE06": -1.43, "r²SCAN+rVV10": -1.1, "rev-vdW-DF2": -0.99}}, "formation_energy_when_neutral_eV": {"caution": "Some of these results are doubtful; see the notes after them.", "from graphite": {"HSE06": 4.25, "r²SCAN+rVV10": 4.05, "rev-vdW-DF2": 3.83, "r²SCAN+rVV10 in the large cell": 4.12}, "notes_on_the_results": {"caution": ["The defect overlaps its images, so this value depends on the cell's size. In r²SCAN+rVV10 it moves by +0.13 eV from Γ to the zone's boundary. At the charge 0 the same atoms were 1.3 eV lower as another defect, in HSE06, which isn't counted."]}}, "energy_released_as_the_free_neutral_atom_joins_the_sheet_eV": {"HSE06": 3.44, "r²SCAN+rVV10": 3.66, "rev-vdW-DF2": 3.98, "r²SCAN+rVV10 in the large cell": 3.59}, "charge_with_the_Fermi_level_at_mid_gap": {"HSE06": "0", "screened hybrid": "0", "r²SCAN+rVV10": "0"}, "charges_stable_within_the_gap": {"HSE06": [2, 1, 0, -1], "screened hybrid": [2, 1, 0, -1]}, "charge_transition_levels": [{"transition": "(+2/+1)", "caution": "Some of these results are doubtful; see the notes after them.", "from_the_vacuum_eV": {"HSE06": -7.01, "screened hybrid": -7.07, "r²SCAN+rVV10": -7.04, "r²SCAN+rVV10 with spin–orbit coupling": -7.06, "r²SCAN+rVV10 in the large cell": -7.07}, "above_the_valence_band_eV": {"HSE06": 0.0, "screened hybrid": 0.19, "r²SCAN+rVV10": -0.36, "r²SCAN+rVV10 with spin–orbit coupling": -0.46, "r²SCAN+rVV10 in the large cell": -0.39}, "below_the_conduction_band_eV": {"HSE06": 2.68, "screened hybrid": 2.97, "r²SCAN+rVV10": 2.43, "r²SCAN+rVV10 with spin–orbit coupling": 2.48, "r²SCAN+rVV10 in the large cell": 2.45}, "notes_on_the_results": {"caution": ["At the charge +1 the same atoms were 0.7 eV lower as another defect, in r²SCAN+rVV10's rough search, which isn't counted."]}}, {"transition": "(+1/0)", "caution": "Some of these results are doubtful; see the notes after them.", "from_the_vacuum_eV": {"HSE06": -6.1, "screened hybrid": -6.13, "r²SCAN+rVV10": -6.13, "r²SCAN+rVV10 with spin–orbit coupling": -6.15, "r²SCAN+rVV10 in the large cell": -6.11}, "above_the_valence_band_eV": {"HSE06": 0.92, "screened hybrid": 1.14, "r²SCAN+rVV10": 0.55, "r²SCAN+rVV10 with spin–orbit coupling": 0.45, "r²SCAN+rVV10 in the large cell": 0.57}, "below_the_conduction_band_eV": {"HSE06": 1.77, "screened hybrid": 2.02, "r²SCAN+rVV10": 1.51, "r²SCAN+rVV10 with spin–orbit coupling": 1.57, "r²SCAN+rVV10 in the large cell": 1.49}, "notes_on_the_results": {"caution": ["At the charge +1 the same atoms were 0.7 eV lower as another defect, in r²SCAN+rVV10's rough search, which isn't counted. At the charge 0 the same atoms were 1.3 eV lower as another defect, in HSE06, which isn't counted."]}}, {"transition": "(0/-1)", "caution": "Some of these results are doubtful; see the notes after them.", "from_the_vacuum_eV": {"HSE06": -4.86, "screened hybrid": -4.89, "r²SCAN+rVV10": -4.83, "rev-vdW-DF2": -4.85, "r²SCAN+rVV10 with spin–orbit coupling": -4.78, "r²SCAN+rVV10 in the large cell": -4.81}, "above_the_valence_band_eV": {"HSE06": 2.16, "screened hybrid": 2.38, "r²SCAN+rVV10": 1.85, "rev-vdW-DF2": 1.71, "r²SCAN+rVV10 with spin–orbit coupling": 1.82, "r²SCAN+rVV10 in the large cell": 1.87}, "below_the_conduction_band_eV": {"HSE06": 0.53, "screened hybrid": 0.78, "r²SCAN+rVV10": 0.21, "rev-vdW-DF2": 0.05, "r²SCAN+rVV10 with spin–orbit coupling": 0.2, "r²SCAN+rVV10 in the large cell": 0.19}, "notes_on_the_results": {"caution": ["At the charge 0 the same atoms were 1.3 eV lower as another defect, in HSE06, which isn't counted. At the charge -1 the same atoms were 1.2 eV lower as another defect, in HSE06, which isn't counted."]}}], "agreement_of_the_methods": "HSE06, r²SCAN+rVV10 and rev-vdW-DF2 agree on the sign of the formation energy from the elements, and span 0.42 eV, or 10% of the largest. HSE06, screened hybrid and r²SCAN+rVV10 agree on its charge at mid-gap. From the vacuum, the 3 functionals' (+2/+1) levels span 0.06 eV, or 2% of HSE06's gap. From the vacuum, the 3 functionals' (+1/0) levels span 0.03 eV, or 1% of HSE06's gap. From the vacuum, the 4 functionals' (0/-1) levels span 0.06 eV, or 2% of HSE06's gap.", "states": [{"charge": 2, "method": "HSE06", "net_spin_μB": 0, "structure": "One S lies 1.04 Å outwards and 1.00 Å sideways from a site of S, with 1 C at 1.62 Å and 1 Pt at 2.66 Å. From it, that site's other neighbours are 2 Pt at 3.08 and 3.88 Å. One C lies 0.27 Å beyond the sheet's outer plane of atoms, bridging two atoms, with 2 S at 1.62 and 1.68 Å and 1 Pt at 1.96 Å. Of the host's atoms, these have drawn apart: Pt–S from 2.38 to 3.27 Å. The sheet bends by 0.2 Å across the cell.", "Bader_charges_e": ["S +0.46", "C -0.75"], "one_electron_levels_in_the_gap_eV": {"HSE06": ["1.47: empty, 58% on S, 37% on Pt, 6% on C", "1.87: empty, 53% on S, 40% on Pt, 7% on C", "2.22: empty, 57% on S, 38% on Pt, 5% on C", "2.37: empty, 57% on S, 39% on Pt"], "r²SCAN+rVV10 with spin–orbit coupling": ["0.83 (×2): empty", "1.15 (×2): empty", "1.48 (×2): empty", "1.63 (×2): empty", "1.94 (×2): empty"]}, "charge_correction_eV": 3.24, "nearest_atoms": ["S -0.14 -0.18 2.37", "C 1.26 0.19 1.65", "S 2.87 -0.24 1.87", "Pt 0.45 1.09 0.11", "Pt -1.08 -2.05 0.11", "Pt -2.88 1.06 -0.08", "Pt 2.45 -2.08 0.23", "S 0.69 -1.01 -1.02", "S 0.51 3.14 1.25", "S -2.81 -1.03 -1.18", "S 0.63 -3.11 1.36", "S 2.35 1.90 -0.96", "S -1.19 2.10 -1.34", "Pt 4.17 0.97 0.26", "S -4.59 0.03 1.22", "S -2.88 -3.04 1.29", "S -2.91 3.08 1.14"]}, {"charge": 1, "method": "HSE06", "net_spin_μB": 1, "structure": "One C lies 0.26 Å beyond the sheet's outer plane of atoms, bridging two atoms, with 2 S at 1.69 Å and 1 Pt at 1.96 Å. Of the host's atoms, these have drawn apart: Pt–S from 2.38 to 3.23 Å and Pt–S from 2.38 to 3.38 Å. The sheet bends by 0.2 Å across the cell.", "largest_moments_μB": ["C 0.41", "S 0.12", "S 0.09", "Pt 0.08", "Pt 0.07", "Pt 0.06"], "Bader_charges_e": ["C -0.53"], "one_electron_levels_in_the_gap_eV": {"HSE06": ["0.61: up, filled, 52% on S, 24% on C, 23% on Pt", "1.90: up, empty, 56% on S, 43% on Pt", "2.45: up, empty, 59% on S, 38% on Pt", "1.89: down, empty, 54% on S, 42% on Pt", "2.01: down, empty, 48% on S, 33% on Pt, 20% on C", "2.51: down, empty, 59% on S, 39% on Pt"], "r²SCAN+rVV10 with spin–orbit coupling": ["0.46: filled", "1.21 (×2): empty", "1.34: empty", "1.71: empty", "1.75: empty", "1.93 (×2): empty", "1.97: empty"]}, "charge_correction_eV": 0.81, "nearest_atoms": ["C 0.00 0.00 1.60", "S -1.59 -0.46 1.90", "S 1.58 -0.59 1.75", "Pt -0.70 0.88 -0.01", "S -0.44 -1.28 -1.05", "S -0.63 2.91 1.18", "Pt 1.34 -2.36 0.17", "S 1.24 1.68 -1.02", "Pt 3.01 0.71 0.26", "Pt -2.14 -2.32 0.22", "S -0.42 -3.44 1.35"], "next_states_found": [{"higher_by_eV": {"HSE06": 0.23}, "net_spin_μB": 1, "structure": "One C lies 0.09 Å beyond the sheet's outer plane of atoms, with 1 S at 1.59 Å and 1 Pt at 1.93 Å. Of the host's atoms, these have drawn apart: Pt–S from 2.38 to 3.32 Å. The sheet bends by 0.2 Å across the cell."}]}, {"charge": 0, "method": "HSE06", "net_spin_μB": 0, "structure": "One C lies 0.20 Å beyond the sheet's outer plane of atoms, with 1 S at 1.62 Å and 1 Pt at 1.97 Å. Of the host's atoms, these have drawn apart: Pt–S from 2.38 to 3.18 Å. The sheet bends by 0.2 Å across the cell.", "Bader_charges_e": ["C -0.45"], "one_electron_levels_in_the_gap_eV": {"HSE06": ["0.56: filled, 47% on S, 33% on C, 20% on Pt", "2.44: empty, 59% on S, 39% on Pt"], "r²SCAN+rVV10 with spin–orbit coupling": ["0.46 (×2): filled", "1.68 (×2): empty", "1.96 (×2): empty"]}, "nearest_atoms": ["C 0.00 0.00 1.55", "S -0.74 1.42 1.76", "Pt -0.50 -1.33 0.18", "Pt 1.20 1.85 0.23", "S 1.27 -2.42 1.28", "S 1.19 -0.19 -1.04", "S 3.00 0.77 1.37", "S -2.31 -2.34 1.33", "Pt -2.38 1.91 0.18", "S -2.23 -0.17 -0.95", "Pt 2.97 -1.26 0.09"], "next_states_found": [{"higher_by_eV": {"HSE06": 0.14}, "net_spin_μB": 0, "structure": "One S lies 0.62 Å outwards and 0.74 Å sideways from a site of S, with 1 C at 1.68 Å and 2 Pt at 2.51 and 2.56 Å. From it, that site's other neighbours are 1 Pt at 3.46 Å. One C lies 0.27 Å beyond the sheet's outer plane of atoms, bridging two atoms, with 2 S at 1.69 Å and 1 Pt at 1.96 Å. Of the host's atoms, these have drawn apart: Pt–S from 2.38 to 3.22 Å. The sheet bends by 0.3 Å across the cell. Its moments are opposed (a broken-symmetry state), so this isn't a true gap between multiplets."}, {"higher_by_eV": {"HSE06": 0.14}, "net_spin_μB": 2, "structure": "One S lies 0.61 Å outwards and 0.74 Å sideways from a site of S, with 1 C at 1.68 Å and 2 Pt at 2.51 and 2.55 Å. From it, that site's other neighbours are 1 Pt at 3.46 Å. One C lies 0.26 Å beyond the sheet's outer plane of atoms, bridging two atoms, with 2 S at 1.69 Å and 1 Pt at 1.96 Å. Of the host's atoms, these have drawn apart: Pt–S from 2.38 to 3.22 Å. The sheet bends by 0.3 Å across the cell."}]}, {"charge": -1, "method": "HSE06", "net_spin_μB": 1, "structure": "One C lies 0.38 Å beyond the sheet's outer plane of atoms, bridging two atoms, with 2 S at 1.68 Å and 1 Pt at 2.00 Å. Of the host's atoms, these have drawn apart: Pt–S from 2.38 to 3.16 Å and Pt–S from 2.38 to 3.42 Å. The sheet bends by 0.2 Å across the cell.", "largest_moments_μB": ["Pt 0.42", "S 0.36"], "Bader_charges_e": ["C -0.57"], "one_electron_levels_in_the_gap_eV": {"HSE06": ["0.07: up, filled, 76% on S, 24% on Pt", "0.16: up, filled, 70% on S, 29% on Pt", "0.36: up, filled, 63% on S, 31% on Pt, 7% on C", "0.98: up, filled, 58% on S, 39% on Pt", "1.21: up, filled, 49% on S, 27% on Pt, 25% on C", "2.68: up, empty, 60% on S, 38% on Pt", "0.02: down, filled, 74% on S, 26% on Pt", "0.08: down, filled, 75% on S, 24% on Pt", "0.19: down, filled, 69% on S, 31% on Pt", "0.42: down, filled, 63% on S, 30% on Pt, 7% on C", "1.19: down, filled, 47% on S, 27% on C, 26% on Pt", "2.52: down, empty, 55% on S, 44% on Pt"], "r²SCAN+rVV10 with spin–orbit coupling": ["0.08: filled", "0.19 (×2): filled", "0.37 (×2): filled", "0.93: filled", "0.97: filled", "1.05: filled", "1.82: empty", "1.97 (×2): empty"]}, "charge_correction_eV": 0.79, "nearest_atoms": ["C 0.00 0.00 1.72", "S -1.25 -1.11 1.86", "S 0.14 1.68 1.70", "Pt 0.34 -1.00 0.02", "S 2.10 -2.01 1.19", "S -1.40 0.26 -1.02", "Pt -1.47 2.36 0.13", "Pt 2.02 2.26 0.27", "S 2.01 0.24 -1.02", "Pt -3.15 -0.68 0.23", "S -3.27 1.40 1.33"]}], "lowest_neutral_shapes_of_the_search": [{"method": "r²SCAN+rVV10, roughly, in the small cell", "above_the_lowest_eV": 0.0, "net_spin_μB": 0, "structure": "One C lies 0.19 Å beyond the sheet's outer plane of atoms, with 1 S at 1.62 Å and 1 Pt at 1.97 Å. Of the host's atoms, these have drawn apart: Pt–S from 2.39 to 3.19 Å."}, {"method": "r²SCAN+rVV10, roughly, in the small cell", "above_the_lowest_eV": 0.23, "net_spin_μB": 2, "structure": "One S lies 0.63 Å outwards and 0.73 Å sideways from a site of S, with 1 C at 1.68 Å and 2 Pt at 2.58 Å. From it, that site's other neighbours are 1 Pt at 3.43 Å. One C lies 0.26 Å beyond the sheet's outer plane of atoms, bridging two atoms, with 2 S at 1.69 Å and 1 Pt at 1.96 Å. Of the host's atoms, these have drawn apart: Pt–S from 2.39 to 3.22 Å. The sheet bends by 0.1 Å across the cell."}, {"method": "r²SCAN+rVV10, roughly, in the small cell", "above_the_lowest_eV": 1.16, "net_spin_μB": 0, "structure": "One C lies 0.70 Å beyond the sheet's outer plane of atoms, bridging two atoms, with 2 S at 1.70 Å and 1 Pt at 2.17 Å."}, {"method": "r²SCAN+rVV10, roughly, in the small cell", "above_the_lowest_eV": 1.33, "net_spin_μB": 0, "structure": "One C lies 1.10 Å beyond the sheet's outer plane of atoms, with 1 S at 1.61 Å and 1 Pt at 2.43 Å."}], "the_same_neutral_atoms_as_another_defect": {"lower_by_eV": {"HSE06": 1.28, "r²SCAN+rVV10": 1.23}, "method": "HSE06", "net_spin_μB": 0, "structure": "One S lies 0.93 Å outwards and 0.64 Å sideways from a site of S, with 1 C at 1.64 Å and 1 Pt at 2.49 Å. From it, that site's other neighbours are 2 Pt at 3.27 Å. One C lies 0.36 Å inwards and 0.35 Å sideways from a site of S, with 1 S at 1.64 Å and 2 Pt at 2.05 Å."}, "run_times": ["r²SCAN+rVV10 single point in our DFT code (36 atoms): 13 s on 4 vCPUs (AMD EPYC).", "r²SCAN+rVV10 rough relaxations of the search, up to eight in turn, in our DFT code, 16 runs (37 atoms): 71 to 1,391 s each on 4 vCPUs (AMD EPYC 9755).", "relaxations with a learned potential, and not DFT (37 atoms): 3 s on one shared H100.", "r²SCAN+rVV10 single point in our DFT code, 6 runs (75 to 76 atoms): 23 to 99 s each on 16 vCPUs (AMD EPYC, AMD EPYC 9755).", "r²SCAN+rVV10 relaxation in our DFT code, 10 runs (76 atoms): 69 to 633 s each on 16 vCPUs (AMD EPYC 9755, Intel Xeon Platinum 8375C).", "HSE06 single point in our DFT code (75 atoms): 12 s on one H200.", "HSE06 relaxation in our DFT code, 17 runs (76 atoms): 11 to 21 s each on one H100.", "r²SCAN+rVV10 search for a lower electronic state in our DFT code, 5 runs (76 atoms): 193 to 473 s each on 16 vCPUs (AMD EPYC 9755).", "HSE06 search for a lower electronic state in our DFT code, 5 runs (76 atoms): 19 to 25 s each on one H100.", "screened hybrid single point in our DFT code (75 atoms): 20 s on one H200.", "screened hybrid single point with a search for a lower electronic state in our DFT code, 4 runs (76 atoms): 28 to 62 s each on one H100.", "rev-vdW-DF2 single point in our DFT code (75 atoms): 12 s on 16 vCPUs (AMD EPYC).", "rev-vdW-DF2 relaxation with a search for a lower electronic state in our DFT code, 4 runs (76 atoms): 59 to 336 s each on 16 vCPUs (AMD EPYC 9755).", "r²SCAN+rVV10 spin–orbit single point in our DFT code (75 atoms): 12 s on one H200.", "r²SCAN+rVV10 spin–orbit single point with a search for a lower electronic state in our DFT code, 4 runs (76 atoms): 14 to 27 s each on one H100.", "r²SCAN+rVV10 single point in our DFT code (192 atoms): 13 s on one H200.", "r²SCAN+rVV10 relaxation in our DFT code, 4 runs (193 atoms): 17 to 37 s each on one H100."]}